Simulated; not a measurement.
{"formula": "K3NaSn2O6", "space_group": "C2/m", "property": "refractive index and optical absorption", "method": {"name": "r²SCAN by independent particles, moved to HSE06's gap, without excitons, local fields, phonons or spin–orbit coupling", "program": "dft", "known_error": "In our tests on 54 crystals with direct gaps over 1.2 eV, it missed the refractive index measured below the gap by 3% on average, while Abbe numbers were about a quarter too high, and absorption near the edge was often only half the measured."}, "notes": ["The remaining notes are on the crystal's structure and ground state.", "The gap in r²SCAN is typically 20 to 30% too narrow, by our tests."], "structure": {"cell": {"a": 5.656, "b": 9.799, "c": 6.407, "beta": 107.14}, "sites": [["K", "2a", 0, 0, 0], ["K", "4g", 0, 0.3442, 0], ["Na", "2d", 0, 0.5, 0.5], ["Sn", "4h", 0, 0.167, 0.5], ["O", "4i", 0.1916, 0, 0.6829], ["O", "8j", 0.2488, 0.3138, 0.6868]], "relaxed_in": "r²SCAN", "starting_structure": "a calculated one from the Open Quantum Materials Database"}, "values": {"refractive_index_at_long_wavelengths": 1.79, "electronic_permittivity": 3.19, "refractive_index_at_589_nm": 1.82, "refractive_index_at_589_nm_by_polarisation": {"perpendicular to the ab plane": 1.79, "along b": 1.83, "along a": 1.83}, "birefringence_at_long_wavelengths": 0.037, "birefringence_at_589_nm": 0.04, "abbe_number": 37, "onset_of_direct_absorption_at_1_per_μm_eV": 4.61, "onset_above_band_gap_eV": 0.27, "onset_of_direct_absorption_at_10_per_μm_eV": 5.09, "direct_absorption_at_589_nm_per_μm": 0, "efficiency_of_an_ideal_solar_cell_0.5_μm_thick_by_direct_absorption_percent": 0.0}, "ground_state": {"method": "r²SCAN", "program": "dft", "energy_above_hull_meV_per_atom": 0, "magnetic_order": "none"}, "notes_on_the_results": {"notes": ["Every transition is moved up by 0.98 eV, which makes the least direct gap 4.51 eV, as in HSE06. The band gap in HSE06 is 4.34 eV, and without phonons nothing is absorbed between the two.", "The transition across r²SCAN's least direct gap, at Γ, is weak: its Kane energy 2|p|²/m is 0.51 eV, as a mean over polarisations. The first transition at that point whose mean Kane energy is 1 eV or more lies 0.10 eV higher.", "Some polarisation reaches 1 per μm at 4.58 eV, and at 4.66 eV all of them do, a spread of 0.08 eV. The first polarisation lies at 31° from c and the last along b, 90° apart.", "Up to 12 eV, the mean ε₂, smoothed by 0.1 eV, has peaks of 1.6 at 6.6 eV and 4.3 at 9.5 eV.", "The onsets share the error of HSE06's gap. In our tests on crystals other than halides to which it gave 4 to 6 eV, HSE06 missed 14 measured band gaps by 0.4 eV on average, nearly always too narrow, and 28 edges of absorption by as much, either way."]}, "run_times": {"this_property": ["HSE06 single point with band energies (12 atoms, 36 k-points, bands at 5 k-points): 16 s on 16 vCPUs (Intel Xeon).", "r²SCAN single point with independent-particle optics (12 atoms, 100 k-points, 87 bands, k·p interpolation between the k-points): 72 s on 4 vCPUs (Intel Xeon).", "r²SCAN single point with independent-particle optics (12 atoms, 100 k-points, 1 k-point for the optics, 22 empty bands): 24 s on 4 vCPUs (Intel Xeon).", "Together these used 11 vCPU-minutes."]}}